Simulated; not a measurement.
{"series": "Core levels after a step on bare W(110): TiL₄ dissociates at its bond to L", "what_changes": "the ligand L", "about": "These values are gathered from the members' own records, and the series may have further members that aren't given here. A pair of members is compared in the methods that have both. The methods disagree on it if two put it in opposite orders, each by more than any stated margin, and it's otherwise too close to tell if one is within that margin. Signs are counted likewise. A percentage is null where the mean size is within the margin. Agreement between methods doesn't show that they're right.", "quantities": [{"quantity": "Ti 2p3/2 binding energy from the Fermi level, in eV", "methods_and_checks": ["Plane-wave PAW DFT in VASP 6.6.1, as the difference of total energies with and without a core hole, corrected on a surface for the hole's periodic images. Each functional takes the same structure, which r²SCAN+rVV10 in our DFT code relaxed, mostly from a learned potential's proposal. Each element's binding energies are tied to one measured line, so the functionals' agreement on their size shows little, and it's their changes between members that test them. The runs have a frozen core, and on our test molecules r²SCAN's 2p shifts of Al, Si, P and S were on average 6 to 7% larger than all-electron PySCF's, by up to 0.6 eV, and some metals' were off by as large a share or more. A small shift whose initial- and final-state parts nearly cancel can be off by a larger one. A member with unlike atoms of an element gives the sort that its note names. Unless the quantity names an element, that atom can be of another element from one member to the next, as the one that binds comes first. Outside metals each face has its own zero, its vacuum level, so a change of binding energy between faces includes that of their potentials, and spectra wouldn't show it as it stands. Members can differ in their site and coverage, and their own records have the known errors."], "members": [{"member": "Cl", "note": "2p3/2 of Ti in Cl3Ti, bonded to 3 Cl, and to 4 W of the surface; its own record has a doubt; its sort is unchecked against measurements. The runs have no spin, and for such a Ti cases with and without spin compare poorly.", "RPBE": 454.66, "PBEsol": 454.64}, {"member": "NMe₂", "note": "2p3/2 of Ti in C6H18N3Ti, bonded to 3 N, and to 2 W of the surface; its own record has a doubt; its sort is unchecked against measurements. The runs have no spin, and for such a Ti cases with and without spin compare poorly.", "RPBE": 454.27, "PBEsol": 454.25}]}, {"quantity": "shift from the substrate's own line, of a surface atom that the species has changed, in eV", "methods_and_checks": ["Plane-wave PAW DFT in VASP 6.6.1, as the difference of total energies with and without a core hole, corrected on a surface for the hole's periodic images. Each functional takes the same structure, which r²SCAN+rVV10 in our DFT code relaxed, mostly from a learned potential's proposal. Each element's binding energies are tied to one measured line, so the functionals' agreement on their size shows little, and it's their changes between members that test them. The runs have a frozen core, and on our test molecules r²SCAN's 2p shifts of Al, Si, P and S were on average 6 to 7% larger than all-electron PySCF's, by up to 0.6 eV, and some metals' were off by as large a share or more. A small shift whose initial- and final-state parts nearly cancel can be off by a larger one. A member with unlike atoms of an element gives the sort that its note names. Unless the quantity names an element, that atom can be of another element from one member to the next, as the one that binds comes first. Outside metals each face has its own zero, its vacuum level, so a change of binding energy between faces includes that of their potentials, and spectra wouldn't show it as it stands. Members can differ in their site and coverage, and their own records have the known errors."], "members": [{"member": "Cl", "note": "4f7/2 of surface W bonded to 10 W, and to Cl and Ti of the species; its own record has a doubt; its sort is unchecked against measurements", "r²SCAN": -0.1, "RPBE": -0.09, "PBEsol": -0.08}, {"member": "NMe₂", "note": "4f7/2 of surface W bonded to 10 W, and to N of the species; its sort is unchecked against measurements", "r²SCAN": -0.13, "RPBE": -0.13, "PBEsol": -0.12}], "agreement": {"margin": 0.1, "all methods": {"on_each_member's_sign": {"agree": 1, "disagree": 0, "too_close_to_tell": 1}, "on_each_pair's_order": {"agree": 0, "disagree": 0, "too_close_to_tell": 1}}, "RPBE against r²SCAN": {"on_each_member's_sign": {"agree": 1, "disagree": 0, "too_close_to_tell": 1}, "on_each_pair's_order": {"agree": 0, "disagree": 0, "too_close_to_tell": 1}, "mean_difference": 0.005, "mean_absolute_difference_as_percent_of_the_mean_size": 4.3, "mean_absolute_difference_in_changes_between_members_as_percent_of_their_mean_size": null}, "PBEsol against r²SCAN": {"on_each_member's_sign": {"agree": 1, "disagree": 0, "too_close_to_tell": 1}, "on_each_pair's_order": {"agree": 0, "disagree": 0, "too_close_to_tell": 1}, "mean_difference": 0.015, "mean_absolute_difference_as_percent_of_the_mean_size": 13.0, "mean_absolute_difference_in_changes_between_members_as_percent_of_their_mean_size": null}}}]}